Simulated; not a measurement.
{"formula": "Ti3O3N2", "space_group": "Cm", "property": "point defect", "of": {"defect": "interstitial Ti"}, "method": {"name": "HSE06 supercell at one k-point, with the atoms held where r²SCAN left them after a search in PBEsol, and corrected for its size", "program": "VASP 6.6.1, with our DFT code for the band gap and the permittivities, and pydefect 0.10.1 for the correction"}, "notes": ["Charges from +4 to 0 were calculated, in a supercell of 80 atoms whose images lie 9.8 Å apart. There, at one mean-value k-point, away from Γ, VASP relaxed 15 defect structures with PBEsol, and then, with r²SCAN, the best at each charge that the defect held. A relaxation stops, often at its first step in the second functional, once it is predicted to gain under 4 meV more in the first or 8 meV in the second, and that gain is counted. One that runs out of steps may have up to 50 meV left. The size correction (after Kumagai and Oba) uses a static permittivity of 26 to 57 by axis.", "VASP then ran HSE06 on five of the defect's structures and on the perfect cell, with the atoms held. Those are the states that were stable in r²SCAN or might become so, with any other spin that lay lowest in PBEsol but that neither of the two could hold, and the hybrid hasn't tested any other charge. The valence-band top is the perfect cell's highest level, moved by r²SCAN's step from its k-point to the true top, and the gap of 3.0 eV is HSE06's by our DFT code.", "Where Ti has a partly filled d or f shell, its levels are less sure, since its structures and spins come from semilocal functionals, and a hybrid too can misplace such a shell.", "Each charge's spin was chosen at a k-point that splits degenerate levels, and in PBEsol unless another came close there, so a higher one may be the true one. Only its likeliest places were calculated, so a lower one may have been missed. Only the nearest neighbours are listed, so longer bonds may be left out.", "In such a compound of Ti, HSE06's gap may be too wide as well as too narrow, and the levels' depths err with it.", "The remaining notes are on the crystal's structure and ground state.", "The gap in r²SCAN is typically 20 to 30% too narrow, by our tests."], "caution": "Some of these results are doubtful; see the notes after them.", "structure": {"cell": {"a": 9.812, "b": 3.777, "c": 9.899, "beta": 90.57}, "sites": [["Ti", "2a", 0, 0, 0], ["Ti", "2a", 0.0079, 0, 0.3932], ["Ti", "2a", 0.0652, 0, 0.6951], ["Ti", "2a", 0.675, 0, 0.1936], ["Ti", "2a", 0.7204, 0, 0.4966], ["Ti", "2a", 0.73, 0, 0.8882], ["O", "2a", 0.1121, 0, 0.1842], ["O", "2a", 0.5503, 0, 0.0184], ["O", "2a", 0.6155, 0, 0.6898], ["O", "2a", 0.8186, 0, 0.3256], ["O", "2a", 0.909, 0, 0.8215], ["O", "2a", 0.9099, 0, 0.559], ["N", "2a", 0.1694, 0, 0.8663], ["N", "2a", 0.1708, 0, 0.5209], ["N", "2a", 0.5591, 0, 0.3649], ["N", "2a", 0.8192, 0, 0.0599]], "relaxed_in": "r²SCAN", "starting_structure": "a calculated one from the Alexandria database"}, "values": {"host_band_gap_eV": 2.98, "stable_charges": null, "transition_levels": [{"charges": "+4/+3", "above_valence_band_eV": 1.99, "below_conduction_band_eV": 0.99}, {"charges": "+3/+2", "above_valence_band_eV": 2.48, "below_conduction_band_eV": 0.49}, {"charges": "+2/+1", "above_valence_band_eV": null, "below_conduction_band_eV": null}, {"charges": "+1/0", "above_valence_band_eV": null, "below_conduction_band_eV": null}]}, "ground_state": {"method": "r²SCAN", "program": "our DFT code", "energy_above_hull_meV_per_atom": 36, "magnetic_order": "none"}, "notes_on_the_results": {"notes": ["As the Fermi level rises through the gap, the defect's charge seems to go from +4 to +3, then +2, then +1, then 0. (+4/+3) lies 1.99 eV above the valence-band top and 0.99 eV below the conduction-band bottom. (+3/+2) lies 2.48 eV above the valence-band top and 0.49 eV below the conduction-band bottom. (+2/+1) isn't settled: at a charge of +1, a further electron may well be held like the one before it, but this method can't show by how much. (+1/0) isn't settled: at a charge of +1, a further electron may well be held like the one before it, but this method can't show by how much. It isn't known whether the defect can turn negative.", "Counting from the valence-band top, the study from r²SCAN's energies, in the same gap, has (+4/+3) at 2.00 eV; (+3/+2) at 2.28 eV; (+2/0) unsettled at 2.78 eV. Not all of that study's levels are settled.", "At a charge of +4, it has 3 O at 2.05 to 2.16 Å and 3 N at 2.05 Å. At a charge of +3, with one unpaired electron and 67% of the atoms' spin on one Ti, it has 3 N at 2.09 to 2.16 Å and 3 O at 2.11 to 2.19 Å. At a charge of +2, with two unpaired electrons and 53% of the atoms' spin on one Ti, it has 3 N at 2.11 to 2.27 Å and 3 O at 2.15 to 2.18 Å.", "These further numbers aren't settled. By HSE06's own states, at +4, +3, +2, +1 and 0, (+2/+1) lies 0.04 eV inside the conduction band, and (+1/0) lies 0.25 eV inside the conduction band. The energy of so spread an electron depends on the cell. At its one k-point, the perfect crystal's lowest empty level lies 0.18 eV above the conduction-band bottom, and the electron gains up to 0.14 eV by exchange with itself.", "In r²SCAN another spin lay about as low at a charge of +2. The hybrid may not have been run with that spin, so such a charge may be more stable than it seems here.", "The remaining notes are on the crystal's structure and ground state.", "Another structure of this formula, one from the Materials Project in space group Cm too but with its atoms arranged differently, lies 26 meV per atom below the crystal."], "on_the_method": {"known_error": "This sort of defect wasn't checked systematically, but donors' levels deeper than 0.1 eV were 0.3 eV from measured ones on average, and anion vacancies' 0.5 eV."}}, "run_times": {"this_property": ["Our DFT code, r²SCAN single point (16 atoms, 48 k-points): 12 s on 4 vCPUs (AMD EPYC).", "Our DFT code, HSE06 single point with band energies (16 atoms, 60 k-points, bands at 4 k-points): 2.1 min on 16 vCPUs (AMD EPYC).", "Our DFT code, r²SCAN single point with band energies (16 atoms, 108 k-points, bands at 4 k-points): 21 s on 4 vCPUs (AMD EPYC).", "Our DFT code, r²SCAN DFPT Γ-point phonons, permittivity and Born charges with their ground state (16 atoms, 80 k-points, further k-points of its own for the field's response): 61 s on 16 vCPUs (AMD EPYC).", "pydefect, finite-size charge corrections, 22 runs: 2 to 3 s each on 4 vCPUs, summing to 50 s.", "Its runs, timed or not, include those on the perfect crystal, and the semilocal search for the defect's structures."]}}